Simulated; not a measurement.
{"formula": "Cs2Ni2PaS4", "space_group": "C2/m", "property": "altermagnetism and spin splitting", "method": {"name": "r²SCAN", "program": "dft", "known_error": "Its classing of a given order agreed with a second analysis for all 137 antiferromagnets in our tests, so it is as sure as the calculated order and structure."}, "notes": ["In the calculated order, spins are opposed in half of the Ni–Ni pairs at 2.74 Å and in all at 3.90 Å. The real crystal's pattern can be another.", "The values leave out spin–orbit coupling.", "The remaining notes are on the crystal's structure and ground state.", "Few compounds of Pa have been made, so a missing competing phase is likelier than usual.", "r²SCAN's large moments can open a gap in a chalcogenide or pnictide of Fe, Co or Ni that is really a metal, as FeSe is, though a real gap may also be over twice as wide.", "r²SCAN can choose the wrong magnetic order, or give one to a crystal that really has none."], "caution": "The crystal's structure or ground state is in some doubt; see the notes after the results.", "structure": {"cell": {"a": 14.068, "b": 3.905, "c": 8.236, "beta": 107.95}, "sites": [["Cs", "4i", 0.1426, 0, 0.5638], ["Ni", "4i", 0.3203, 0, 0.0135], ["Pa", "2a", 0, 0, 0], ["S", "4i", 0.1964, 0, 0.1413], ["S", "4i", 0.4758, 0, 0.2144]], "relaxed_in": "r²SCAN", "starting_structure": "a calculated one from the Alexandria database"}, "values": {"is_altermagnet": false, "largest_spin_moment_within_a_sphere_μB": 0.35}, "ground_state": {"method": "r²SCAN", "program": "dft", "energy_above_hull_meV_per_atom": 22, "magnetic_order": "antiferromagnetic"}, "notes_on_the_results": {"notes": ["It isn't an altermagnet, since a translation takes one spin's atoms to the other's, which makes the two spins' bands the same at every k-point. None of the orders that were searched is one.", "The remaining notes are on the crystal's structure and ground state.", "In its magnetic order, a distortion shifts atoms by up to 0.02 Å, which is averaged out in the structure that is given."]}}